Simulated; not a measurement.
{"formula": "SnO2", "space_group": "P4_2/mnm", "property": "the gap in a hybrid whose share of exact exchange follows the crystal's screening", "method": {"name": "a dielectric-dependent hybrid, starting from the crystal as relaxed in r²SCAN", "program": "dft", "run_in": "DD-r²SCANH with spin–orbit coupling", "in_general": "DD-r²SCANH is r²SCAN with a share 1/ε∞ of exact exchange at every range. Elements beyond Ni bring spin–orbit coupling, except beside some lanthanides. Zero-point motion, narrowing wide gaps by up to 1 eV, is omitted. Allowing for both, over 39 solids (Riemelmoser et al., 2026, Nat. Commun. 17, 8323) its mean error was 0.1 eV for gaps under 4.5 eV and 0.4 above. HSE06 rivals it only below 2 eV. The DFT code gives the permittivity and the levels, and our own scripts find the band edges among them.", "caveats": ["This hybrid has no fitted number, but its authors chose r²SCAN as its base by agreement with measured band gaps, and this crystal may have been among those compared."]}, "notes": ["The DFT code calculated the crystal as relaxed in r²SCAN, with no atom moved, in the dielectric-dependent hybrid DD-r²SCANH, which here is r²SCAN with 24.3% exact exchange at every range."], "structure": {"cell": {"a": 4.76, "c": 3.201}, "sites": [["Sn", "2a", 0, 0, 0], ["O", "4f", 0.3059, 0.3059, 0]], "relaxed_in": "r²SCAN", "starting_structure": "a measured one from the Crystallography Open Database"}, "values": {"band_gap_by_DD-r²SCANH_in_eV": 3.97, "excess_of_the_least_direct_gap_over_the_band_gap_by_DD-r²SCANH_in_eV": 0, "electronic_permittivity_by_r²SCAN": 4.12}, "notes_on_the_results": {"notes": ["That share is the inverse of the electronic permittivity, which by perturbation theory in r²SCAN is 4.12, the mean of the principal values 4.00, 4.00 and 4.35.", "Band gap in DD-r²SCANH, with spin–orbit coupling: 3.97 eV, direct, at Γ. Without the coupling the band gap is the same."]}, "run_times": {"this_calculation": ["r²SCAN DFPT permittivity and Born charges with their ground state (6 atoms, 192 k-points, 768-point k-mesh for the field's response in a reduced basis): 2.8 min on 4 vCPUs (Intel Xeon).", "r²SCAN-based global hybrid single point (6 atoms, 175 k-points): 9 s on 16 vCPUs (Intel Xeon).", "r²SCAN+SOC single point with band energies (6 atoms, 72 k-points, with a search for the band edges over many further k-points): 7 s on 16 vCPUs (Intel Xeon).", "r²SCAN-based global hybrid+SOC single point (6 atoms, 175 k-points): 54 s on 16 vCPUs (Intel Xeon).", "Together these used 30 vCPU-minutes."]}}